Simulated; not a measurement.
{"formula": "Ba2Au3Ga4Bi", "space_group": "P-4m2", "property": "Mössbauer parameters", "of": {"nucleus": "197Au"}, "method": {"name": "r²SCAN", "program": "dft", "known_error": "Those of linear gold(I) were 11 to 38% too small, and those of square-planar gold(III) up to 1.9 mm/s off, most of all where the measured one is near zero."}, "notes": ["Spin–orbit coupling is left out, which can move the gradients at and beside Au and Bi. In our tests it moved some heavy elements' by next to nothing, and Bi's in Bi₂Se₃ by over half.", "The line was fitted to shifts from −1.47 to +2.45 mm/s, so one outside that range may be further off."], "caution": "Some of these results are doubtful; see the notes after them.", "structure": {"cell": {"a": 4.689, "c": 10.988}, "sites": [["Ba", "2g", 0, 0.5, 0.2597], ["Au", "1a", 0, 0, 0], ["Au", "2g", 0, 0.5, 0.6147], ["Ga", "1c", 0.5, 0.5, 0.5], ["Ga", "1d", 0, 0, 0.5], ["Ga", "2g", 0, 0.5, 0.8508], ["Bi", "1b", 0.5, 0.5, 0]], "relaxed_in": "r²SCAN", "starting_structure": "a calculated one from the Alexandria database"}, "values": {"sites": {"Au1": {"isomer_shift_mm_per_s": null, "quadrupole_splitting_mm_per_s": -1.05, "Vzz_1e21_V_per_m2": -9.87, "asymmetry": 0, "Vzz_axis": "along c"}, "Au2": {"isomer_shift_mm_per_s": null, "quadrupole_splitting_mm_per_s": 0.13, "Vzz_1e21_V_per_m2": 1.22, "asymmetry": 0.41, "Vzz_axis": "along c (towards a neighbouring Ga)"}}}, "ground_state": {"method": "r²SCAN", "program": "dft", "energy_above_hull_meV_per_atom": 51, "magnetic_order": "none"}, "notes_on_the_results": {"notes": ["The parameters are for atoms at rest. Velocities are for the γ ray of 77.3 keV. The splitting has the sign of eQVzz, for the ground level's tabulated quadrupole moment Q of +547 mb (Stone, IAEA, INDC(NDS)-0833, 2021). A site's number counts its element's sites in the structure's order.", "At Au1 the isomer shift comes out as +3.21 mm/s.", "At Au2 the isomer shift comes out as +4.45 mm/s.", "At Au2, a coarser mesh of k-points changes the quadrupole splitting by 0.03 mm/s.", "By Löwdin's projections in the DFT code, Au1's d orbitals hold 9.66 electrons, and dxy + dx²−y² − (dxz + dyz)/2 − dz² is +0.01, with z along the axis of Vzz; Au2's d orbitals hold 9.55 electrons, and dxy + dx²−y² − (dxz + dyz)/2 − dz² is −0.02, with z along the axis of Vzz. These counts move charge from anions to cations, so they compare only between sites with like neighbours, and to about 0.03 electron. A positive imbalance makes Vzz more positive, but uneven p orbitals, which aren't counted, often outweigh it.", "The isomer shift is against a source in Pt, from the density at the nucleus by a straight line that is fitted to the measured shifts of 12 sites. It misses those by nearly a fifth of their range, so the shift isn't given as a value."]}, "run_times": {"this_property": ["r²SCAN single point with electric field gradients (10 atoms, 1,620 k-points): 91 s on 4 vCPUs (Intel Xeon).", "r²SCAN single point with electric field gradients on a coarser k-mesh as a check (10 atoms, 768 k-points): 1.7 min on 4 vCPUs (Intel Xeon).", "r²SCAN single point (10 atoms, 384 k-points): 52 s on 4 vCPUs (AMD EPYC).", "Together these used 16 vCPU-minutes."]}}